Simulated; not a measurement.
{"formula": "RbScCr2O8", "space_group": "C2/m", "property": "orbital make-up of the electronic states", "method": {"name": "r²SCAN, with Löwdin's projections of the states", "program": "our DFT code", "known_error": "In our tests on 61 crystals, our DFT code and VASP agreed within 0.05 eV on a centre and 1 point on a share nine times in ten, but another choice of orbitals often changes a share by 10 to 60% of itself, and typically moves a centre by 0.1 eV, or by 0.3 for an early metal's d and 0.7 for a metal's p."}, "notes": ["Our DFT code projects the states on free atoms' orbitals, made orthogonal by Löwdin's method, and our own script averages over energy, so counts and shares are approximate.", "A shell's centre is the mean energy of the middle 80% of its filled states, over all its element's atoms, and its marks are the means around their 10% and 90% points. Its count includes its share of the bonds, so a formally empty shell has one too.", "What a shell has below the lowest energy that is counted, as in the 2s bands of N, O and F, is left out, so its count can be short.", "Energies are from the valence-band top, and states are counted down to −12 eV, or −17 for Rb 4p. A shell may have gaps between its marks, so its centre is a mean and needn't be a level. Weight in a distant band can pull a mark far out, and the centre too.", "The shares of the highest filled and the lowest empty state are means over any states that are degenerate with them. Those within 0.3 eV can differ, since a flatter band nearby can outweigh that state.", "The rest of the states lies in shells that aren't named, such as most elements' outer s, or in no orbital, as between the atoms. Most metals' empty p shells aren't projected on, so their neighbours' counts and shares take in part of that weight.", "The d shell of Sc is wide enough to take in part of the neighbours' states, so its weight in the filled states can be too high.", "These states are calculated without spin–orbit coupling, which would split Rb 4p.", "The remaining notes are on the crystal's structure and ground state.", "In a chromate or an alkali metal's vanadate, the gap in r²SCAN can be too wide, as four were by 15 to 23% in our tests."], "structure": {"cell": {"a": 9.052, "b": 5.607, "c": 8.099, "beta": 94.37}, "sites": [["Rb", "2a", 0, 0, 0], ["Sc", "2c", 0, 0, 0.5], ["Cr", "4i", 0.3697, 0, 0.7087], ["O", "4i", 0.225, 0, 0.5742], ["O", "4i", 0.3201, 0, 0.8938], ["O", "8j", 0.0299, 0.2576, 0.3187]], "relaxed_in": "r²SCAN", "starting_structure": "a calculated one from the Materials Cloud three-dimensional crystals database, as copied in the data set Massive Atomic Diversity"}, "values": {"filled_shells": {"Rb 4p": {"electrons_per_atom": 6.0, "centre_eV": -7.97, "lower_mark_eV": -8.0, "upper_mark_eV": -7.9}, "Sc 3d": {"electrons_per_atom": 1.1, "centre_eV": -2.74, "lower_mark_eV": -4.1, "upper_mark_eV": -0.8}, "Cr 3d": {"electrons_per_atom": 3.9, "centre_eV": -3.59, "lower_mark_eV": -4.2, "upper_mark_eV": -2.8}, "O 2p": {"electrons_per_atom": 4.7, "centre_eV": -1.99, "lower_mark_eV": -3.9, "upper_mark_eV": -0.3}}, "shares_within_0.3_eV_of_the_valence_band_top_percent": {"O 2p": 98, "the rest": 1}, "shares_within_0.3_eV_of_the_conduction_band_bottom_percent": {"Cr 3d": 53, "O 2p": 31, "Sc 3d": 11, "the rest": 5}, "shares_of_the_highest_filled_state_percent": {"O 2p": 99}, "shares_of_the_lowest_empty_state_percent": {"Cr 3d": 53, "O 2p": 27, "Sc 3d": 17, "the rest": 3}}, "ground_state": {"method": "r²SCAN", "program": "our DFT code", "energy_above_hull_meV_per_atom": 0, "magnetic_order": "none"}, "notes_on_the_results": {"notes": ["The highest energy at which Rb 4p holds most of the states is −7.92 eV, and the next band begins 3.45 eV above that."]}, "run_times": {"this_property": ["Our DFT code, r²SCAN single point with density of states (12 atoms, 108 k-points, 1,008-point k-mesh for the density of states): 26 s on 16 vCPUs (AMD EPYC)."]}}